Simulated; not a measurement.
{"formula": "LaCuS2", "space_group": "P2_1/c", "property": "point defect", "of": {"defect": "Mg on La's site"}, "method": {"name": "r²SCAN supercell at one k-point, searched from several starting structures in PBEsol, corrected for its size, and set against HSE06's band edges", "program": "VASP 6.6.1, with our DFT code for the band edges and the permittivity, and pydefect 0.10.1 for the correction", "known_error": "Twenty-four acceptors' levels were 0.26 eV from measured ones on average, and mostly too deep; formation energies were 0.5 eV off for Schottky and Frenkel pairs, nearly all in halides, and a like calculation of neutral oxygen vacancies was 0.8 eV off."}, "notes": ["Charges from +1 to −1 were calculated, in a supercell of 48 atoms whose images lie 9.9 Å apart. There, at one mean-value k-point, away from Γ, VASP relaxed eight defect structures with PBEsol, and then, with r²SCAN, the best at each charge that the defect held. A relaxation stops, often at its first step in the second functional, once it is predicted to gain under 4 meV more in the first or 8 meV in the second, and that gain is counted. One that runs out of steps may have up to 50 meV left. The size correction (after Kumagai and Oba) uses a static permittivity of 16.2 to 20.0 by axis.", "The remaining notes are on the crystal's structure and ground state.", "A real form can lie above another if it is made at high pressure or temperature. DFT can also misrank two forms, as r²SCAN puts rutile above anatase, and hcp Co above bcc.", "r²SCAN puts Cu's and Ag's filled d levels too high, so such a compound's gap is typically 0.6 to 1.1 eV too narrow, and can close."], "caution": "Some of these results are doubtful; see the notes after them.", "values": {"host_band_gap_eV": 2.19, "stable_charges": [1, -1], "transition_levels": [{"charges": "+1/-1", "above_valence_band_eV": 0.24, "below_conduction_band_eV": 1.96}], "formation_energy_with_fermi_level_at_valence_band_top_eV": {"+1": 1.43, "-1": 1.91}, "formation_energy_with_fermi_level_in_mid_gap_eV": 0.81, "growth_for_these_energies": {"favours_the_defect": "most", "chemical_potentials_from_elements_at_0_K_eV": {"Mg": -2.98, "La": -5.83}, "in_equilibrium_with": ["solid CuS from the Materials Project", "solid MgS from the Materials Project"]}}, "structure": {"cell": {"a": 6.618, "b": 7.311, "c": 6.929, "beta": 98.05}, "sites": [["La", "4e", 0.1898, 0.0534, 0.301], ["Cu", "4e", 0.4258, 0.6608, 0.4496], ["S", "4e", 0.092, 0.7261, 0.4984], ["S", "4e", 0.4156, 0.1173, 0.725]], "relaxed_in": "r²SCAN", "starting_structure": "a measured one from the Crystallography Open Database"}, "ground_state": {"method": "r²SCAN", "program": "our DFT code", "energy_above_hull_meV_per_atom": 12, "magnetic_order": "none"}, "notes_on_the_results": {"notes": ["Aligned by the mean electrostatic potential, HSE06's valence-band top lies 0.55 eV below r²SCAN's, and its conduction-band bottom 0.10 eV above r²SCAN's, whose gap is 1.55 eV with the supercell's settings. Unless it is said below, a deep level stays put while those edges move, so its depth changes by that edge's shift.", "The level (+1/−1) takes more than one electron at once (negative U), and there the charge 0 lies 0.22 eV higher by a hydrogen-like estimate.", "At a charge of −1, it has 6 S at 2.57 to 3.13 Å and 3 Cu at 3.20 to 3.29 Å, where La had 7 S at 2.87 to 3.14 Å and 3 Cu at 3.36 to 3.45 Å (of which 1 S is now 3.58 Å away), and lies 0.4 Å off the site. At a charge of +1, it has 5 S at 2.47 to 3.13 Å and 1 Cu at 3.44 Å, where La had 7 S at 2.87 to 3.14 Å and 3 Cu at 3.36 to 3.45 Å (of which 2 Cu are now 3.84 to 3.99 Å away and 2 S are now 3.32 to 3.68 Å away), and lies 0.7 Å off the site, and one S atom has moved 1.3 Å towards the defect's site.", "Much of the conduction-band bottom lies on La, whose 4f levels r²SCAN misplaces, so the defect's levels are less sure than usual.", "With the Fermi level less than 0.29 eV below the conduction-band bottom its energy is below zero, so it would form until it had pushed the Fermi level back.", "The level (+1/−1) lies inside r²SCAN's own valence band, and would leave the gap if it moved with that edge to HSE06's. Places off the site weren't searched at a charge of −1, and so small an ion may lie lower at one. This Mg has no valence electron left to give once the defect's charge is −1, so at +1 the further holes are on the host's atoms, some of which may have formed a new bond. Only the nearest neighbours are listed, so longer bonds may be left out.", "The remaining notes are on the crystal's structure and ground state.", "The crystal lies 12 meV per atom above another structure of this formula, one from our own calculations in space group Pnma."]}, "run_times": {"this_property": ["Our DFT code, r²SCAN single point (16 atoms, 36 k-points): 17 s on 4 vCPUs (AMD EPYC).", "Our DFT code, HSE06 single point (16 atoms, 36 k-points): 2.6 min on 16 vCPUs (AMD EPYC).", "Our DFT code, r²SCAN single point with band energies (16 atoms, 60 k-points, bands at 4 k-points): 18 s on 4 vCPUs (AMD EPYC).", "Our DFT code, r²SCAN DFPT Γ-point phonons, permittivity and Born charges with their ground state (16 atoms, 48 k-points, 5×5×5 k-mesh for the density and further k-points of its own for the field's response): 2.1 min on 16 vCPUs (AMD EPYC).", "pydefect, finite-size charge corrections, 7 runs: 2 to 3 s each on 4 vCPUs, summing to 15 s.", "Its runs, timed or not, include those on the perfect crystal, and any on an element, but not those behind its hull of competing phases."]}}